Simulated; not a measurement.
{"material": "amorphous SiO₂/largely crystalline HfO₂ with an oxide layer of 50% Dy and 50% P", "family": "dipole layers between amorphous silica and largely crystalline hafnia", "design": {"dopant": "Dy", "codopant": "P", "share": 50}, "added_cations_1e14_per_cm2": {"Dy": 3.63, "P": 3.63}, "method": "Learned potentials made this structure. NEP89 quenched the two films, and PET-MAD relaxed them, and then, with every mass set to 25 u, melted the middle of the stack at 5000 K, held it at 3200 K for 4.5 ps, cooled it to 1400 K in 9 ps and then to 100 K, and relaxed it. r²SCAN in our DFT code at 500 eV (PAW, Γ point, dipole correction) then relaxed it for up to 12 steps, towards 0.12 eV/Å. Atoms tagged 0 stayed where the potentials put them, and those tagged 2 moved as one body. The undoped stacks' and crystalline oxides' values were calculated beforehand in our DFT code, with the same PAW files. A threshold shift is the vacuum step of a blank, which is the same stack with a layer of HfO₂, less this stack's. The learned potential is poor for open 4f shells, so it melted Y in place of Dy, and only the DFT relaxation tells the two apart. There Dy is trivalent, with its 4f electrons held in the core, so their levels are left out of the gap. In trials with P alone, no chain of bonds joined the silica to the hafnia in 3 of 16 cells. The shift of such a cell is that of two separate faces with the oxide between them, and not of a bonded gate stack.", "check_against_measurements": "This method missed its check: for six elements, differences between mean shifts were 0.32 V off, where 0.25 was allowed and predicting no change gives 0.44. That supports a large change's direction, and not its size. The other quantities are unchecked. Measured with Dy alone, in other stacks: about −0.25 V from a 1 nm cap, of which an unknown share reached the interface (Van Elshocht et al., Journal of Vacuum Science and Technology B 27, 209, 2009). No measured shift was compared for P.", "limits": "There is no silicon channel, gate metal or fixed charge, and the layer was put at the interface by hand. The potentials have no explicit long-range electrostatics. PET-MAD's energies favour large dipoles more than r²SCAN's do, so it probably exaggerates differences between layers. The slab's free faces can set its gap. The melt's height is fixed by an assumed volume for each oxide, which the added thickness mostly repeats.", "note": "This is one small glass. Its step scatters from glass to glass by 0.6 to 1.2 V, depending on the layer, so only the mean of many is a prediction. A state's shares are as our DFT code divides it among the atoms, and another division would give other shares.", "caution": "Some of these results are doubtful; see the notes after them.", "zero_of_the_shifts": "The blank only adds HfO₂ to HfO₂, which should shift nothing, yet its vacuum step lies 0.26 ± 0.05 V from that of the stack with no layer, for an unknown cause. So the zero of these shifts is unsure by about that much, and those from the blank were mostly more negative than the measured ones. This layer's mean shift is negative from the blank and positive from the stack with no layer, so the calculation doesn't show which way it moves a threshold.", "threshold_shift_of_all_cells_V": {"mean": -0.204, "standard_error": 0.08, "cells": 128, "mean_from_the_stack_with_no_layer": 0.061}, "r2SCAN": {"vacuum_step_hafnia_less_silica_eV": -1.711, "slab_gap_eV": 4.358, "highest_filled_state_shares": {"O": 0.96, "Si": 0.0, "Hf": 0.04, "Dy": 0.0, "P": 0.0}, "lowest_empty_state_shares": {"O": 0.39, "Si": 0.0, "Hf": 0.58, "Dy": 0.03, "P": 0.0}, "threshold_shift_V": -0.288, "largest_force_left_eV_per_angstrom": 0.09, "dopants": {"Dy": {"effective_coordination_number": 5.06, "oxygen_bond_angstrom": 2.235, "share_of_its_oxygens_on_Si": 0.27, "share_of_its_oxygens_on_Hf": 0.73}, "P": {"effective_coordination_number": 3.94, "oxygen_bond_angstrom": 1.539, "share_of_its_oxygens_on_Si": 0.06, "share_of_its_oxygens_on_Hf": 0.81}}, "Si_O_Si_bridges": 44, "oxygens_on_one_Si": 8, "O_O_bonds": 0}, "HSE06_on_that_structure": {"vacuum_step_hafnia_less_silica_eV": -1.822, "slab_gap_eV": 5.434}, "structure_from_the_learned_potentials": {"cell_angstrom": [10.5, 10.5, 30.0], "elements": "O O O O Si O O Si O O O Si O O Si O O Si O O O O O O O O O O Si O Si O Si O O Si O Si O O O O Si O Si O O Si O O Si Si Si O O Si O O O O O Si Si O Si Si O Si Si Si O O O O O O O O O O O Hf Hf O Hf Hf O O O O O O O O O O O O O Hf O Hf O Hf O O O Hf O O O O Hf O O O O O Hf O Hf O Hf Hf Hf Hf Hf Hf Hf Hf O O O Hf Hf O O Hf O O O Hf O Hf O Dy O O Dy O O Dy O O P P O O O Dy O O P O O O P O", "tags": "101111010100111100110011010010011000100010010101010101110000000101001001112111112221212111222121222222121211122211112212112111112122122222221112111111111111111111111111", "positions_angstrom": [[2.292, 1.708, 12.478], [8.316, 8.392, 5.555], [3.077, 3.714, 11.116], [2.075, 9.841, 15.677], [1.101, 2.305, 13.427], [8.192, 4.297, 12.462], [6.318, 6.711, 5.376], [2.711, 2.164, 10.976], [1.421, 1.264, 5.63], [3.724, 9.37, 10.264], [6.534, 1.057, 6.055], [5.37, 5.598, 6.068], [1.3, 9.728, 9.474], [4.361, 5.504, 9.869], [8.006, 7.878, 11.332], [10.397, 2.802, 12.456], [9.181, 1.003, 5.696], [1.27, 0.757, 8.927], [5.228, 8.268, 14.466], [7.05, 8.652, 12.489], [0.269, 9.429, 5.831], [5.67, 9.144, 5.863], [7.238, 6.461, 11.126], [3.008, 7.512, 8.776], [2.613, 5.385, 7.671], [5.625, 4.466, 11.842], [7.86, 4.992, 8.232], [8.038, 2.604, 7.413], [4.111, 4.939, 11.375], [3.978, 0.631, 5.831], [2.709, 4.539, 6.287], [9.692, 6.215, 10.07], [2.372, 8.541, 9.846], [3.137, 3.019, 6.584], [5.168, 0.045, 8.129], [8.206, 8.943, 8.455], [1.356, 1.89, 10.059], [0.126, 0.5, 6.214], [1.202, 4.577, 5.695], [2.591, 0.856, 8.0], [7.935, 7.998, 14.845], [9.595, 8.329, 7.877], [6.825, 8.054, 6.138], [3.526, 5.914, 12.465], [2.78, 1.459, 6.499], [3.94, 1.439, 10.233], [8.992, 4.563, 5.893], [6.935, 5.292, 12.232], [10.44, 6.802, 5.902], [6.028, 0.044, 10.667], [10.389, 5.257, 6.376], [0.115, 6.807, 11.311], [3.793, 6.082, 8.512], [9.478, 7.823, 11.979], [9.226, 3.671, 10.12], [6.618, 7.806, 13.906], [3.939, 5.173, 5.399], [8.042, 10.459, 7.89], [7.034, 8.044, 7.767], [0.086, 0.824, 7.826], [4.993, 6.322, 7.469], [9.786, 8.22, 6.261], [7.77, 4.099, 6.883], [8.068, 8.83, 10.044], [9.235, 4.966, 9.102], [4.71, 0.077, 9.746], [6.305, 4.276, 6.224], [5.329, 0.082, 6.506], [9.03, 3.116, 11.652], [7.97, 1.132, 6.778], [10.423, 5.112, 8.01], [1.453, 7.639, 10.857], [2.836, 5.439, 19.825], [5.568, 1.467, 13.251], [5.803, 7.076, 24.569], [7.552, 5.458, 17.391], [9.718, 2.651, 18.434], [4.529, 3.351, 20.889], [6.901, 2.961, 19.37], [9.079, 7.594, 17.107], [8.565, 1.825, 22.807], [1.845, 8.822, 24.196], [4.432, 0.073, 23.096], [1.632, 3.227, 19.333], [9.679, 3.575, 23.096], [3.645, 7.241, 19.164], [5.843, 5.32, 22.613], [7.363, 0.135, 14.715], [3.626, 5.551, 15.581], [5.558, 6.933, 19.32], [8.244, 7.071, 24.622], [2.993, 0.073, 24.62], [3.316, 5.323, 22.808], [0.647, 0.954, 14.275], [0.552, 7.075, 24.568], [0.454, 5.492, 18.346], [5.803, 3.572, 24.571], [0.595, 8.821, 22.611], [2.993, 3.572, 24.624], [1.844, 5.322, 24.196], [8.244, 0.072, 24.62], [7.097, 8.822, 24.197], [10.03, 3.745, 20.964], [1.845, 1.82, 24.196], [10.327, 6.969, 20.817], [0.593, 5.323, 22.61], [2.553, 7.877, 20.642], [0.815, 8.707, 20.467], [2.063, 0.238, 20.094], [3.316, 1.824, 22.807], [8.567, 8.822, 22.807], [8.564, 5.324, 22.806], [6.886, 0.434, 12.382], [7.228, 2.356, 16.441], [0.501, 6.491, 15.451], [4.096, 1.51, 19.053], [8.244, 3.574, 24.623], [5.843, 1.815, 22.614], [8.154, 9.525, 16.206], [0.593, 1.814, 22.612], [0.634, 3.37, 17.178], [4.796, 0.425, 16.246], [7.096, 1.821, 24.198], [7.232, 7.244, 18.312], [7.974, 3.489, 17.747], [0.679, 7.218, 17.305], [0.755, 5.214, 20.386], [5.848, 1.601, 15.232], [4.43, 3.574, 23.1], [3.575, 3.698, 19.154], [2.993, 7.072, 24.621], [5.844, 8.82, 22.613], [0.617, 8.739, 18.571], [9.682, 0.074, 23.094], [7.096, 5.322, 24.198], [3.316, 8.823, 22.806], [0.553, 3.575, 24.566], [4.431, 7.075, 23.097], [5.803, 0.074, 24.569], [0.552, 0.073, 24.568], [10.108, 9.957, 15.914], [5.856, 1.819, 20.504], [6.837, 6.163, 13.644], [9.681, 7.073, 23.094], [4.779, 4.575, 17.703], [4.126, 8.988, 16.201], [7.236, 0.285, 20.369], [3.839, 9.475, 18.75], [0.251, 1.852, 20.213], [6.489, 8.58, 17.113], [8.18, 1.743, 11.731], [1.997, 5.552, 13.924], [1.501, 3.474, 14.452], [8.087, 8.461, 19.775], [8.318, 9.967, 19.674], [0.883, 0.272, 15.663], [2.716, 3.695, 17.06], [9.557, 4.052, 16.262], [4.704, 3.306, 15.5], [8.859, 6.01, 15.455], [9.653, 10.304, 20.56], [2.775, 7.39, 17.399], [3.997, 4.33, 16.36], [4.475, 0.119, 20.915], [0.994, 1.421, 16.691], [8.494, 10.378, 18.22], [3.549, 0.161, 19.664], [0.482, 5.759, 12.435]]}, "structure_after_r2SCAN": {"cell_angstrom": [10.5, 10.5, 30.0], "elements": "O O O O Si O O Si O O O Si O O Si O O Si O O O O O O O O O O Si O Si O Si O O Si O Si O O O O Si O Si O O Si O O Si Si Si O O Si O O O O O Si Si O Si Si O Si Si Si O O O O O O O O O O O Hf Hf O Hf Hf O O O O O O O O O O O O O Hf O Hf O Hf O O O Hf O O O O Hf O O O O O Hf O Hf O Hf Hf Hf Hf Hf Hf Hf Hf O O O Hf Hf O O Hf O O O Hf O Hf O Dy O O Dy O O Dy O O P P O O O Dy O O P O O O P O", "tags": "101111010100111100110011010010011000100010010101010101110000000101001001112111112221212111222121222222121211122211112212112111112122122222221112111111111111111111111111", "positions_angstrom": [[2.359, 1.745, 12.476], [8.316, 8.392, 5.555], [3.051, 3.748, 11.122], [2.146, 9.805, 15.437], [1.115, 2.287, 13.372], [8.172, 4.225, 12.437], [6.318, 6.711, 5.376], [2.744, 2.183, 10.956], [1.421, 1.264, 5.63], [3.699, 9.406, 10.269], [6.534, 1.057, 6.055], [5.37, 5.598, 6.068], [1.29, 9.726, 9.467], [4.416, 5.433, 9.808], [8.004, 7.804, 11.275], [10.442, 2.847, 12.424], [9.181, 1.003, 5.696], [1.27, 0.757, 8.927], [5.223, 8.256, 14.322], [7.011, 8.587, 12.369], [0.269, 9.429, 5.831], [5.67, 9.144, 5.863], [7.244, 6.38, 11.059], [3.012, 7.491, 8.839], [2.613, 5.385, 7.671], [5.604, 4.425, 11.83], [7.86, 4.992, 8.232], [8.038, 2.604, 7.413], [4.129, 4.947, 11.32], [3.978, 0.631, 5.831], [2.709, 4.539, 6.287], [9.649, 6.27, 10.016], [2.361, 8.552, 9.866], [3.137, 3.019, 6.584], [5.168, 0.045, 8.129], [8.206, 8.943, 8.455], [1.38, 1.882, 10.069], [0.126, 0.5, 6.214], [1.202, 4.577, 5.695], [2.591, 0.856, 8.0], [7.935, 8.014, 14.691], [9.595, 8.329, 7.877], [6.825, 8.054, 6.138], [3.55, 6.0, 12.338], [2.78, 1.459, 6.499], [3.98, 1.47, 10.221], [8.992, 4.563, 5.893], [6.932, 5.235, 12.185], [10.44, 6.802, 5.902], [6.053, 0.001, 10.598], [10.389, 5.257, 6.376], [0.092, 6.798, 11.261], [3.793, 6.082, 8.512], [9.446, 7.752, 12.001], [9.267, 3.683, 10.108], [6.61, 7.778, 13.788], [3.939, 5.173, 5.399], [8.042, 10.459, 7.89], [7.034, 8.044, 7.767], [0.086, 0.824, 7.826], [4.993, 6.322, 7.469], [9.786, 8.22, 6.261], [7.77, 4.099, 6.883], [8.114, 8.816, 10.043], [9.235, 4.966, 9.102], [4.713, 0.082, 9.729], [6.305, 4.276, 6.224], [5.329, 0.082, 6.506], [9.066, 3.095, 11.616], [7.97, 1.132, 6.778], [10.423, 5.112, 8.01], [1.417, 7.671, 10.878], [3.002, 5.497, 19.54], [5.674, 1.525, 13.035], [6.047, 7.163, 24.226], [7.691, 5.502, 17.122], [9.911, 2.726, 18.091], [4.741, 3.434, 20.561], [7.104, 3.01, 19.05], [9.185, 7.632, 16.872], [8.81, 1.912, 22.464], [2.09, 8.908, 23.852], [4.676, 0.16, 22.753], [1.819, 3.303, 19.02], [9.924, 3.662, 22.753], [3.818, 7.264, 18.868], [6.088, 5.406, 22.27], [7.417, 0.134, 14.485], [3.66, 5.601, 15.296], [5.722, 6.988, 19.134], [8.489, 7.158, 24.279], [3.238, 0.159, 24.277], [3.561, 5.41, 22.465], [0.627, 0.911, 14.12], [0.797, 7.161, 24.224], [0.622, 5.595, 18.013], [6.047, 3.659, 24.228], [0.84, 8.908, 22.268], [3.238, 3.659, 24.28], [2.089, 5.409, 23.852], [8.489, 0.159, 24.277], [7.342, 8.908, 23.854], [10.222, 3.821, 20.627], [2.09, 1.907, 23.853], [10.516, 7.048, 20.489], [0.838, 5.41, 22.266], [2.729, 7.947, 20.311], [0.998, 8.792, 20.145], [2.252, 0.312, 19.777], [3.561, 1.911, 22.464], [8.812, 8.909, 22.464], [8.809, 5.41, 22.462], [6.974, 0.394, 12.277], [7.415, 2.351, 16.157], [0.6, 6.589, 15.151], [4.265, 1.584, 18.73], [8.488, 3.661, 24.28], [6.088, 1.901, 22.271], [8.215, 9.555, 16.004], [0.837, 1.9, 22.268], [0.812, 3.388, 16.765], [4.843, 0.554, 16.005], [7.34, 1.908, 23.855], [7.377, 7.272, 18.1], [8.169, 3.534, 17.42], [0.808, 7.334, 16.998], [0.934, 5.286, 20.037], [5.949, 1.681, 15.003], [4.675, 3.661, 22.757], [3.746, 3.765, 18.851], [3.238, 7.159, 24.278], [6.089, 8.907, 22.27], [0.752, 8.847, 18.259], [9.926, 0.16, 22.751], [7.341, 5.409, 23.855], [3.561, 8.909, 22.463], [0.798, 3.661, 24.222], [4.676, 7.161, 22.754], [6.048, 0.16, 24.226], [0.797, 0.16, 24.224], [10.203, 9.876, 15.739], [6.048, 1.89, 20.175], [6.852, 6.133, 13.575], [9.926, 7.16, 22.751], [4.886, 4.77, 17.42], [4.203, 9.088, 16.02], [7.425, 0.356, 20.129], [4.012, 9.539, 18.44], [0.433, 1.927, 19.861], [6.594, 8.632, 16.95], [8.3, 1.68, 11.636], [1.999, 5.526, 13.739], [1.481, 3.417, 14.484], [8.252, 8.528, 19.513], [8.483, 10.031, 19.413], [0.947, 0.221, 15.486], [2.915, 3.681, 16.771], [9.687, 4.11, 15.945], [4.935, 3.464, 15.236], [8.954, 6.066, 15.216], [9.841, 10.373, 20.249], [2.905, 7.44, 17.132], [4.135, 4.427, 16.084], [4.673, 0.178, 20.58], [1.108, 1.366, 16.504], [8.612, 10.452, 17.956], [3.732, 0.235, 19.345], [0.452, 5.655, 12.289]]}, "notes_on_the_results": {"known_limit": "Where our DFT code holds a lanthanide's 4f shell in the core, it uses pslibrary's PAW files with an added f projector. That projector was set by agreement with VASP, so a repeat in VASP isn't wholly independent. "}, "run_times": ["melt and quench of 2 cells with the learned potential PET-MAD, 64 runs (168 atoms): 2,572 to 6,268 s each on 4 vCPUs (AMD EPYC, Intel Xeon).", "r²SCAN relaxation in our DFT code, 128 runs (168 atoms): 143 to 1,090 s each on 16 vCPUs (AMD EPYC, Intel Xeon).", "HSE06 single point in our DFT code, 4 runs (168 atoms): 658 to 1,428 s each on 16 vCPUs (AMD EPYC, Intel Xeon)."]}